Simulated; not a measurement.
{"formula": "PtCr2O8", "space_group": "C2/m", "property": "orbital make-up of the electronic states", "method": {"name": "r²SCAN+rVV10, with Löwdin's projections of the states", "program": "our DFT code", "known_error": "In our tests on 61 crystals, our DFT code and VASP agreed within 0.05 eV on a centre and 1 point on a share nine times in ten, but another choice of orbitals often changes a share by 10 to 60% of itself, and typically moves a centre by 0.1 eV, or by 0.3 for an early metal's d and 0.7 for a metal's p."}, "notes": ["Our DFT code projects the states on free atoms' orbitals, made orthogonal by Löwdin's method, and our own script averages over energy, so counts and shares are approximate.", "A shell's centre is the mean energy of the middle 80% of its filled states, over all its element's atoms, and its marks are the means around their 10% and 90% points. Its count includes its share of the bonds, so a formally empty shell has one too.", "What a shell has below the lowest energy that is counted, as in the 2s bands of N, O and F, is left out, so its count can be short.", "Energies are from the valence-band top, and states are counted down to −12 eV. A shell may have gaps between its marks, so its centre is a mean and needn't be a level. Weight in a distant band can pull a mark far out, and the centre too.", "The shares of the highest filled and the lowest empty state are means over any states that are degenerate with them. Those within 0.3 eV can differ, since a flatter band nearby can outweigh that state.", "The rest of the states lies in shells that aren't named, such as most elements' outer s, or in no orbital, as between the atoms. Most metals' empty p shells aren't projected on, so their neighbours' counts and shares take in part of that weight.", "These states are calculated without spin–orbit coupling, which would split Pt 5d."], "caution": "The crystal's structure or ground state is in some doubt; see the notes after the results.", "values": {"filled_shells": {"Pt 5d": {"electrons_per_atom": 7.4, "centre_eV": -4.26, "lower_mark_eV": -7.2, "upper_mark_eV": -0.6}, "Cr 3d": {"electrons_per_atom": 3.9, "centre_eV": -4.43, "lower_mark_eV": -6.4, "upper_mark_eV": -2.4}, "O 2p": {"electrons_per_atom": 4.6, "centre_eV": -3.39, "lower_mark_eV": -6.3, "upper_mark_eV": -1.1}}, "shares_within_0.3_eV_of_the_valence_band_top_percent": {"O 2p": 66, "Pt 5d": 30, "Cr 3d": 3, "the rest": 1}, "shares_within_0.3_eV_of_the_conduction_band_bottom_percent": {"Cr 3d": 45, "O 2p": 29, "Pt 5d": 17, "the rest": 9}, "shares_of_the_highest_filled_state_percent": {"O 2p": 67, "Pt 5d": 30, "Cr 3d": 1, "the rest": 1}, "shares_of_the_lowest_empty_state_percent": {"Cr 3d": 50, "O 2p": 26, "Pt 5d": 16, "the rest": 8}}, "structure": {"cell": {"a": 8.384, "b": 5.516, "c": 5.968, "beta": 88.48}, "sites": [["Pt", "2a", 0, 0, 0], ["Cr", "4i", 0.3583, 0, 0.2491], ["O", "4i", 0.2307, 0, 0.04], ["O", "4i", 0.2732, 0, 0.4844], ["O", "8j", 0.0238, 0.251, 0.7658]], "relaxed_in": "r²SCAN+rVV10", "starting_structure": "a calculated one, made by putting other elements into a structure from the Materials Project or the Crystallography Open Database and relaxing it with the learned potential PET-OMat"}, "ground_state": {"method": "r²SCAN+rVV10", "program": "our DFT code", "energy_above_hull_meV_per_atom": 27, "magnetic_order": "none"}, "notes_on_the_results": {"notes": ["The remaining notes are on the crystal's structure and ground state.", "In our tests on compounds of Rh, Ir, Pd, Pt or Au with oxygen or a halogen, so narrow a gap in r²SCAN+rVV10 was typically 45 to 65% narrower than HSE06's, which may itself be too wide."]}, "run_times": {"this_property": ["Our DFT code, r²SCAN+rVV10 single point with density of states (11 atoms, 180 k-points, 1,440-point k-mesh for the density of states): 31 s on 16 vCPUs (AMD EPYC)."]}}